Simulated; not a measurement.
{"property": "how strain changes a hop's barrier", "host": "zinc-blende ZnS", "formula": "ZnS", "defect": "an interstitial Pd", "symbol": "Pd_i", "method": "Plane-wave PAW DFT, in a supercell of 256 sites with one k-point away from Γ, Gaussian smearing of 0.01 eV and no symmetry, at 0 K and without vibrations, dispersion or spin–orbit coupling. The starts are the lowest form and the highest saddle of the lowest path for long-range travel that a search with elastic bands had found in r²SCAN, without strain and with an older build. r²SCAN relaxed the atoms to 0.005 eV/Å without strain, and to 0.01 at each strain of the series. The saddle, to twice those forces, came from a minimum-mode search that tested its curvature and order once but not its ends, and was mostly followed by relaxations across that mode and our own Newton steps along it. HSE06 and PBEsol each moved the atoms again, without strain. Each method has its own lattice and elastic constants, and its cutoff's middle is 450 eV in r²SCAN, 390 eV in HSE06 and 390 eV in PBEsol. Each relaxed cell was searched for lower electronic states. A strained one starts from the unstrained structure and magnetic order, so another form may come lower under strain. Dipoles come from the stress less the perfect supercell's, averaged over the defect's own symmetry.", "known_error": "This kind missed its check against measurements. The main methods missed five measured migration volumes, all small, by 93% of their mean size on average. Only one was in a host with a gap, germanium, where r²SCAN has the right sign but over twice the size. No saddle's anisotropy was checked. A migration volume can depend on the supercell's size, mostly in oxides and Ge. In r²SCAN a larger supercell changed 13 of 77 migration volumes by over 10% and 0.5 Å³, with a median of 19% among those. Ten of them were among the 32 in oxides, and two among the five in Ge.", "definitions": "Strain and stress are positive in tension. The conventional cell's a lies along x and its b in the plane of x and y, and tensors are listed as xx, yy, zz, yz, xz and xy. The elastic dipole is minus the formation energy's slope in the strain, with the atoms' chemical potentials fixed. The relaxation volume is that energy's slope in the pressure, where 1 Å³ is 6.24 meV/GPa. It's the crystal's change of volume at a fixed number of sites. An atom's listed neighbours are only its nearest, and may leave out bonds that are over about a tenth longer. The barrier is the saddle's energy over the lowest form's, which needn't lie beside it, and leaves out the defect's formation. The migration dipole is the saddle's less the mean over the lowest form's orientations, and a positive migration volume means that pressure raises the barrier. Under biaxial strain the crystal is a film on the named plane with a free face, and under uniaxial stress a bar along the named direction with free sides, both by linear elasticity. Slopes are for the printed orientation under each equivalent plane or direction. The series takes at each sign the one that lowers the energy most, as if the defect could turn, and does so for the form and the saddle separately, so it gives the easiest copy of this hop, which needn't be enough for long-range travel. The barrier's slopes hold only while a strain splits the lowest form's orientations by less than kT.", "notes": ["This charge needn't be the stable one at a given Fermi level."], "host_crystal": {"space_group": "F-43m", "a_b_c_Å": {"r²SCAN": [5.39, 5.39, 5.39], "HSE06": [5.425, 5.425, 5.425], "PBEsol": [5.357, 5.357, 5.357]}, "volume_per_atom_Å3": {"r²SCAN": 19.58, "HSE06": 19.96, "PBEsol": 19.21}, "bulk_modulus_GPa": {"r²SCAN": 79, "HSE06": 75, "PBEsol": 79}, "elastic_constants_in_r²SCAN_GPa": {"C11": 107, "C12": 64, "C44": 50}, "band_gap_eV": {"r²SCAN": 2.71, "HSE06": 3.28, "PBEsol": 2.09}, "gap_under_pressure_meV_per_GPa": {"r²SCAN": 58.5, "HSE06": 63.2, "PBEsol": 54.6}}, "lowest_form": {"charge": 0, "net_spin_μB": 0, "structure_in_r²SCAN": {"point_group_within_0.04_Å": "-43m", "in_words": "One Pd lies between the sites, with 4 S at 2.50 Å and 6 Zn at 2.70 to 2.71 Å.", "nearest_atoms_Å": ["Pd 0.00 0.00 0.00", "S -1.45 1.44 1.44", "S -1.45 -1.45 -1.44", "S 1.44 1.44 -1.45", "S 1.44 -1.45 1.45", "Zn 2.70 0.00 0.00", "Zn -0.01 2.70 0.00", "Zn -0.01 0.00 2.70", "Zn -0.01 0.00 -2.70", "Zn -0.01 -2.71 0.00", "Zn -2.71 0.00 0.00"]}, "Bader_charges_and_volumes_in_r²SCAN": "Pd -0.12 e and 18.0 Å³; the perfect host's S -0.97 e and 26.1 Å³; the perfect host's Zn +0.97 e and 13.1 Å³", "elastic_dipole_eV": {"r²SCAN": [5.3, 5.3, 5.3, 0.0, 0.0, 0.0], "HSE06": [4.9, 4.9, 4.9, 0.0, 0.0, 0.0], "PBEsol": [4.9, 4.9, 4.9, 0.0, 0.0, 0.0]}, "relaxation_volume_Å3": {"r²SCAN": 10.7, "HSE06": 10.4, "PBEsol": 10.0}}, "saddle": {"charge": 0, "net_spin_μB": 0, "structure_in_r²SCAN": {"point_group_within_0.04_Å": "mm2", "in_words": "One Pd lies between the sites, with 4 Zn at 2.43 to 2.54 Å, 1 S at 2.54 Å and 4 S at 2.78 Å.", "nearest_atoms_Å": ["Pd 0.00 0.00 0.00", "Zn -1.49 -1.49 1.20", "Zn 1.49 1.49 1.20", "Zn 1.38 -1.38 -1.64", "Zn -1.38 1.38 -1.64", "S 0.00 0.00 2.54", "S -0.02 -2.77 -0.25", "S 2.77 0.02 -0.25", "S -2.77 -0.02 -0.25", "S 0.02 2.77 -0.25"]}, "Bader_charges_and_volumes_in_r²SCAN": "Pd -0.06 e and 16.9 Å³", "elastic_dipole_eV": {"r²SCAN": [7.4, 7.4, 7.6, 0.0, 0.0, 1.3], "HSE06": [6.8, 6.8, 6.9, 0.0, 0.0, 1.1], "PBEsol": [7.0, 7.0, 7.3, 0.0, 0.0, 1.5]}, "relaxation_volume_Å3": {"r²SCAN": 15.2, "HSE06": 14.6, "PBEsol": 14.5}}, "hop": {"largest_moves_between_its_ends": "Pd by (2.7, -2.7, 0.0) Å", "barrier_eV": {"r²SCAN": 0.38, "HSE06": 0.4, "PBEsol": 0.46}, "migration_dipole_eV": {"r²SCAN": [2.2, 2.2, 2.3, 0.0, 0.0, 1.3], "HSE06": [1.9, 1.9, 2.0, 0.0, 0.0, 1.1], "PBEsol": [2.1, 2.1, 2.4, 0.0, 0.0, 1.5]}, "migration_volume_Å3": {"r²SCAN": 4.5, "HSE06": 4.2, "PBEsol": 4.4}, "slopes_of_the_barrier": {"meV_per_%_of_biaxial_strain": {"(0 0 1)": {"r²SCAN": -16, "HSE06": -15, "PBEsol": -13}, "(0 1 0), (1 0 0)": {"r²SCAN": -19, "HSE06": -17, "PBEsol": -19}}, "meV_per_%_of_strain_under_uniaxial_stress": {"[1 1 0]": {"r²SCAN": -21, "HSE06": -19, "PBEsol": -22}, "[1 -1 0]": {"r²SCAN": 4, "HSE06": 4, "PBEsol": 8}, "[1 0 -1], [0 1 1], [0 1 -1], [1 0 1]": {"r²SCAN": -10, "HSE06": -9, "PBEsol": -10}}}, "classical_rates_with_an_assumed_prefactor_of_1e13_per_s": {"at_400_°C": {"log10_of_hops_per_s": {"r²SCAN": 10.1, "HSE06": 10.0, "PBEsol": 9.6}, "factor_at_1_GPa_of_pressure": {"r²SCAN": 0.61, "HSE06": 0.64, "PBEsol": 0.62}, "range_of_the_methods_in_decades": 0.6}}}, "agreement_of_the_methods": "Each of the defect's volumes and slopes has 3 methods. Of the 7 that aren't close to zero, they agree on every sign, and their range is a median 12% of the largest size.", "series_in_r²SCAN": {"hydrostatic_pressure": {"volume_change_%": [-1.5, 0.0, 1.5], "pressure_GPa": [1.22, 0.0, -1.14], "lowest_form": {"change_in_formation_energy_meV": [81, 0, -76], "mean_distance_from_Pd_to_its_4_nearest_S_Å": [2.495, 2.502, 2.509]}, "saddle": {"change_in_formation_energy_meV": [115, 0, -109], "mean_distance_from_Pd_to_its_4_nearest_Zn_Å": [2.478, 2.487, 2.495]}, "barrier_eV": [0.416, 0.382, 0.349]}, "biaxial_strain_on_(0 0 1)_unless_another_is_named": {"strain_%": [-2.0, -1.0, 0.0, 1.0, 2.0], "stress_GPa": [-2.03, -0.98, 0.0, 0.92, 1.78], "volume_change_per_unit_strain": 0.8, "lowest_form": {"change_in_formation_energy_meV": [85, 42, 0, -42, -84], "mean_distance_from_Pd_to_its_4_nearest_S_Å": [2.494, 2.498, 2.502, 2.504, 2.51]}, "saddle": {"plane": ["(0 0 1)", "(0 0 1)", null, "(0 1 0)", "(0 1 0)"], "change_in_formation_energy_meV": [104, 55, 0, -68, -151], "mean_distance_from_Pd_to_its_4_nearest_Zn_Å": [2.478, 2.483, 2.487, 2.492, 2.494]}, "barrier_eV": [0.401, 0.394, 0.382, 0.356, 0.314]}, "uniaxial_stress_along_[1 1 0]_unless_another_is_named": {"strain_%": [-1.0, 0.0, 1.0], "stress_GPa": [-0.99, 0.0, 0.96], "volume_change_per_unit_strain": 0.41, "lowest_form": {"change_in_formation_energy_meV": [20, 0, -23], "mean_distance_from_Pd_to_its_4_nearest_S_Å": [2.5, 2.502, 2.504]}, "saddle": {"direction": ["[1 -1 0]", null, "[1 1 0]"], "change_in_formation_energy_meV": [15, 0, -44], "mean_distance_from_Pd_to_its_4_nearest_Zn_Å": [2.487, 2.487, 2.491]}, "barrier_eV": [0.377, 0.382, 0.36]}}, "run_times": ["r²SCAN relaxation and search for lower states of the perfect supercell, in the DFT code (256 atoms): 191 s on 32 vCPUs (AMD EPYC).", "r²SCAN relaxation and search for lower states, in the DFT code (257 atoms): 437 s on 32 vCPUs (AMD EPYC 9755).", "r²SCAN relaxations and searches for lower states under strain of the perfect supercell, in the DFT code, 5 runs (256 atoms): 303 to 923 s each on 32 vCPUs (AMD EPYC, Intel Xeon).", "r²SCAN relaxations and searches for lower states under strain, in the DFT code (257 atoms): 2,742 s on 32 vCPUs (AMD EPYC 9755).", "r²SCAN saddle search and search for lower states, in the DFT code (257 atoms): 1,043 s on 32 vCPUs (Intel Xeon 6975P-C).", "r²SCAN saddle searches and searches for lower states under strain, in the DFT code (257 atoms): 2,486 s on 32 vCPUs (Intel Xeon 6975P-C).", "HSE06 relaxation and search for lower states of the perfect supercell, in the DFT code (256 atoms): 50 s on one H200.", "HSE06 relaxation and search for lower states, in the DFT code (257 atoms): 63 s on one H100.", "HSE06 saddle search and search for lower states, in the DFT code (257 atoms): 65 s on one H100.", "PBEsol relaxation and search for lower states of the perfect supercell, in the DFT code (256 atoms): 278 s on 16 vCPUs (Intel Xeon).", "PBEsol relaxation and search for lower states, in the DFT code (257 atoms): 257 s on 16 vCPUs (Intel Xeon 6975P-C).", "PBEsol saddle search and search for lower states, in the DFT code (257 atoms): 410 s on 16 vCPUs (AMD EPYC 9755)."]}